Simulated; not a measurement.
{"formula": "Ag6Zn5Ga", "space_group": "Cmmm", "property": "plasma frequency and Fermi velocity", "method": {"name": "r²SCAN", "program": "The DFT code and BoltzTraP2 26.3.1", "known_error": "In our tests on 28 metals, its plasma frequencies missed the measured ones by 13% in the median and were mostly too high, most of all in the magnets Fe and FeSn, at 1.7 and 2.6 times the measured."}, "notes": ["BoltzTraP2 interpolated the bands from 1222 irreducible k-points. The sums over the Fermi surface are at 300 K, without spin–orbit coupling. The plasma frequency is Drude's, unscreened. All electrons are taken to have one mean free path λ, which isn't calculated. Correlations that make electrons heavier are left out."], "caution": "The crystal's structure or ground state is in some doubt; see the notes after the results.", "structure": {"cell": {"a": 4.417, "b": 13.252, "c": 6.419}, "sites": [["Ag", "4k", 0, 0, 0.2473], ["Ag", "8n", 0, 0.3322, 0.2478], ["Zn", "2b", 0.5, 0, 0], ["Zn", "4i", 0, 0.1662, 0], ["Zn", "4j", 0, 0.1677, 0.5], ["Ga", "2c", 0.5, 0, 0.5]], "relaxed_in": "r²SCAN", "starting_structure": "a calculated one from the Alexandria database"}, "values": {"plasma_frequency_eV": 8.06, "rms_fermi_velocity_1e5_m_per_s": 13.2, "resistivity_times_mean_free_path_1e-16_ohm_m2": 10.4, "lowest_plasma_frequency_eV": 7.84, "highest_plasma_frequency_eV": 8.42, "resistivity_times_mean_free_path_along_best_axis_1e-16_ohm_m2": 9.46, "resistivity_times_mean_free_path_along_worst_axis_1e-16_ohm_m2": 10.9}, "ground_state": {"method": "r²SCAN", "program": "dft", "energy_above_hull_meV_per_atom": 34, "magnetic_order": "none"}, "notes_on_the_results": {"notes": ["The plasma frequency is 8.42 eV along a, 7.90 along b and 7.84 along c, with a root mean square of 8.06. On their own k-mesh, these sums have 0.22 states per eV and atom at the Fermi level.", "The resistivity times λ is 9.46 × 10⁻¹⁶ Ω m² along a, 10.8 along c and 10.9 along b, with a harmonic mean of 10.4.", "The remaining notes are on the crystal's structure and ground state.", "The crystal's relaxation moved far from the starting structure."]}, "run_times": {"this_property": ["r²SCAN single point with band energies, 8 runs (12 atoms, 216 k-points): from 11 s (bands at 83 k-points) to 24 s (bands at 611 k-points) on 16 vCPUs (AMD EPYC), summing to 2.6 min.", "BoltzTraP2, band interpolation and Boltzmann transport, 4 runs (12 atoms, 8 bands): from 10 s (83 irreducible k-points) to 30 s (1,222 irreducible k-points) on 4 vCPUs (AMD EPYC), summing to 66 s.", "Together these used 45 vCPU-minutes."]}}